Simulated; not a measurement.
{"fragment": "SiH2Cl", "formula": "SiH2Cl", "covered_by": "acac*, 4 in the cell, or 2.6 a nm²", "abbreviations": {"acac": "acetylacetonate, C5H7O2"}, "face": "CoSi(100)", "about": "Part of a network of reactions for the thermal atomic layer deposition of CoSi on itself. The slab was cut from the crystal at rev-vdW-DF2's lattice (a = 4.419 Å), and is 7.5 Å thick, with its lowest 50% of atoms held and Co and Si outermost. In rev-vdW-DF2 it had the lowest surface energy, by only 1 to 3%, of 29 endings of 6 low-index faces that aren't polar, each in its smallest cell, at chemical potentials midway between those of the film's equilibria with its two neighbouring solids. In rev-vdW-DF2's tests of this slab with Cl, CO and an adatom, a finer k-mesh than the energies' moved an energy of adsorption by up to 0.008 eV (0.5%), a wider cell (where the site was the same) by 0.005 eV (0.3%), and more held layers by 0.01 eV (0.7%), where the percentages are of those energies' mean size. The clean slab has no moment in rev-vdW-DF2, but r²SCAN+rVV10 has a magnetic state that is 20 meV an atom lower, which isn't used.", "method": "Plane-wave PAW DFT in our DFT code. rev-vdW-DF2 made the structures and vibrations, from starts that learned potentials proposed, and r²SCAN+rVV10, optB88-vdW and RPBE are single points on those structures. optB88-vdW is close kin to rev-vdW-DF2, so their agreement shows little. RPBE has no dispersion, so it binds large fragments too weakly, to the slab and to each other. A star marks what is adsorbed. Energies are electronic, with no zero-point energy unless they say so. PET-MAD ran with D3 dispersion. The slab is Co64Si64, with its lowest 64 atoms held, in a cell of 1.56 nm² by 25 Å, with a dipole correction. Its k-mesh is 2×2 shifted for structures and 2×2 shifted for energies, which are extrapolated from a Gaussian smearing of 0.2 eV. Each energy had a search for lower electronic states. rev-vdW-DF2's also tested for a magnet, and the other methods have spin only where it found one. In a bond or a structure the slab's atoms are marked (s) and the layer's (l), and z is from the slab's highest atom under the layer alone. Atoms count as bonded within 1.22 times the sum of their covalent radii plus 0.1 Å, and hollows of different stacking aren't told apart. Wavenumbers are with the slab held still, so by the reduced mass the stretch of a bond to one of its atoms is too low, by up to about half where that atom is much the lighter. The layer is held still too, so the stretch of a heavy atom's bond to one of its light atoms can be several times too low. The layer's copies are spectators, and whatever the equation names is added to them. Every structure has that same count, which stay whole on the slab but are arranged anew, and its energy is taken against the layer alone, as its own search arranged it, which needn't be the lowest way. What is added can squeeze the spectators into the rest of a small cell, which can cost more than on a wide face at this coverage. Only a metal atom that is added, bare or in a complex, may bond to spectators, and not if one of its ligands is their like. Any other bond to one counts as another species, and so as another step. Whether such a layer would form, or last at a process's temperature, isn't tested here.", "the_layer_alone_in_rev-vdW-DF2": {"copies_by_their_bonds": {"C to 1 Co (×3); O to 1 Si (×2)": 1, "C to 1 Co (×2); O to 1 Si (×2)": 1, "C to 1 Co; C to 1 Co and 1 Si; O to 1 Si (×2)": 1, "O to 1 Co; O to 1 Si": 1}}, "known_errors": ["Against 9 binding energies of H, O and small molecules on Ru, Rh and Ir, derived from measurements, the mean absolute error was 0.33 eV (29% of the mean size) in rev-vdW-DF2, 0.49 (43%) in r²SCAN+rVV10, 0.33 (29%) in optB88-vdW and 0.29 (25%) in RPBE. In rev-vdW-DF2, all of them were too strong. RPBE's error is mostly that of NH₃ and two alkanes, which it binds too weakly or not at all. In rev-vdW-DF2, 7 differences between them of over 0.2 eV (0.61 on average) were 25% off, and 100% had the right sign. So rev-vdW-DF2 missed our pass mark (0.2 eV and 25%, with differences under 50% off and 85% right in sign). Trends between faces are barely tested. No measured case had a halogen, a precursor or a large ligand, or was on Mo or a compound.", "That check is of clean faces. Among spectators only two values were checked, water's binding among O on Ru and CO's barrier to burning among O on Rh (with 0.44 of a layer, against the measured 0.5), and the mean absolute error was 0.18 eV (20% of the mean size) in rev-vdW-DF2, 0.33 (37%) in r²SCAN+rVV10, 0.18 (21%) in optB88-vdW and 0.27 (30%) in RPBE. These are too few for a pass.", "A lower arrangement may exist. A fragment that is no step's reactant has seldom had such a start.", "Of 161 random states and tops on covered faces, a search twice as long from another seed found one lower by over 0.1 eV for 29 (18%), by 1.12 eV at most, and only a higher one for 25. It found one for 1 of the 2 that had none.", "In 14 random cases with no spin in the narrower cells, VASP's r²SCAN+rVV10 gave the saddles' heights over their two ends within 0.008 eV of this program's on average (1.0% of their mean size), and 0.04 eV at worst."], "search": "The learned potential PET-MAD relaxed 72 starts, and then 32 changes to the lowest. Some were set aside, as it bonded to a spectator (5 starts); it broke up (4 starts); a spectator broke up (1 start). Another learned potential relaxed the lowest again. DFT relaxed 4 of the proposed structures.", "reaction": "SiH4(g) + HCl(g) → SiH2Cl* + 1.5 H2(g)", "its_energy_eV": {"covered": {"rev-vdW-DF2": -1.53, "r²SCAN+rVV10": -1.74, "optB88-vdW": -1.57, "RPBE": -0.8, "range": "0.94 eV, 67% of their mean size (0.21 eV without RPBE)", "signs": "agree"}, "clean": {"rev-vdW-DF2": -2.28, "r²SCAN+rVV10": -2.54, "optB88-vdW": -2.12, "RPBE": -1.39}}, "rise_from_the_clean_face_eV": {"rev-vdW-DF2": 0.75, "r²SCAN+rVV10": 0.81, "optB88-vdW": 0.54, "RPBE": 0.59, "range": "0.27 eV, 40% of their mean size (0.27 eV without RPBE)", "signs": "agree"}, "in_rev-vdW-DF2": {"bonded": "Si to 2 Co and 2 Si; H to 1 Co", "bonded_on_the_clean_face": "Si to 2 Co and 2 Si; H to 1 Co; Cl to 1 Co", "bonds_to_the_slab_Å": {"Si1–Co(s)": [2.21, 2.36], "Si1–Si(s)": [2.72, 2.89], "H3–Co(s)": [1.54]}, "own_bonds_Å": {"Si1–H2": 1.49, "Si1–H3": 1.75, "Si1–Cl4": 2.13}, "bader_charge_e": 0.02, "bader_charges_e": {"Si1": 1.76, "H2": -0.63, "H3": -0.37, "Cl4": -0.75}, "work_function_eV": {"the_layer_alone": 3.63, "with_it": 3.77}, "wavenumbers_cm-1": "91 121 161 211 290 469 509 692 823 976 1801 2147", "to_the_nearest_spectators_Å": ["Cl4–H(l) 2.34", "H3–O(l) 2.49", "Si1–O(l) 2.78"], "structure_Å": "Si1 0.00 0.00 1.34; H2 0.20 1.36 1.91; H3 -1.75 -0.01 1.33; Cl4 0.11 -1.03 3.20; Co(s) 0.92 -0.60 -0.75; Si(s) -0.14 1.52 -0.92; Si(s) -0.62 -2.38 -0.18; Co(s) -1.58 -0.23 -0.19; H(l) 0.15 -3.36 2.93; O(l) -4.04 0.92 1.64; O(l) 2.71 0.42 1.80"}, "notes": ["Some of the clean face's values are from a cell of another width."], "run_times": ["a search for a fragment's layers with the learned potential PET-MAD (268 atoms): 9,609 s on 16 vCPUs (AMD EPYC).", "anneals by molecular dynamics, and relaxations with a learned potential, and not DFT (184 atoms): 136 s on one shared H100.", "relaxations with a learned potential, and not DFT, 2 runs (184 to 188 atoms): 2 to 3 s each on one shared H100.", "rev-vdW-DF2 relaxation of a slab in our DFT code, 8 runs (184 to 188 atoms): 385 to 1,189 s each on 16 vCPUs (AMD EPYC, Intel Xeon).", "rev-vdW-DF2 single point on a slab in our DFT code, with a search for lower electronic states, 4 runs (184 to 188 atoms): 63 to 2,833 s each on 16 vCPUs (AMD EPYC, Intel Xeon).", "a search for a fragment's poses with the learned potential PET-MAD (132 atoms): 242 s on 16 vCPUs (AMD EPYC).", "a search for a fragment's poses among spectators with the learned potential PET-MAD (188 atoms): 1,203 s on 16 vCPUs (AMD EPYC).", "r²SCAN+rVV10 single point on a slab in our DFT code, with a search for lower electronic states, 2 runs (184 to 188 atoms): 225 to 254 s each on 16 vCPUs (AMD EPYC).", "optB88-vdW single point on a slab in our DFT code, with a search for lower electronic states, 2 runs (184 to 188 atoms): 78 to 174 s each on 16 vCPUs (AMD EPYC, Intel Xeon).", "RPBE single point on a slab in our DFT code, with a search for lower electronic states, 2 runs (184 to 188 atoms): 85 to 103 s each on 16 vCPUs (Intel Xeon).", "rev-vdW-DF2 force constants of an adsorbate by finite differences in our DFT code (188 atoms): 590 s on 16 vCPUs (AMD EPYC)."]}